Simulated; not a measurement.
{"formula": "Bi8Se9", "space_group": "R-3m", "property": "phonon-limited electrical resistivity", "method": {"name": "An attempt at harmonic phonons and their coupling to the electrons by linear response in PBEsol, with spin–orbit coupling", "program": "dft", "known_error": "In our tests on 16 heavy metals it gave 0.6 to 1.3 times the measured resistivities, and typically 0.85 times."}, "notes": ["It's in PBEsol since we don't run r²SCAN's linear response with spin–orbit coupling."], "caution": "Some of these results are doubtful; see the notes after them.", "values": {"resistivity_300K_microohm_cm": null}, "structure": {"cell": {"a": 4.19, "c": 99.802}, "sites": [["Bi", "6c", 0, 0, 0.1154], ["Bi", "6c", 0, 0, 0.1755], ["Bi", "6c", 0, 0, 0.3525], ["Bi", "6c", 0, 0, 0.4106], ["Se", "3a", 0, 0, 0], ["Se", "6c", 0, 0, 0.0621], ["Se", "6c", 0, 0, 0.2367], ["Se", "6c", 0, 0, 0.2989], ["Se", "6c", 0, 0, 0.4643]], "relaxed_in": "r²SCAN+rVV10", "starting_structure": "a calculated one from the Materials Project"}, "ground_state": {"method": "r²SCAN+rVV10", "program": "dft", "energy_above_hull_meV_per_atom": 4, "magnetic_order": "none"}, "notes_on_the_results": {"notes": ["No value is given. On its mesh of k-points, and without spin–orbit coupling, PBEsol gives it a gap of about 0.1 eV, so the linear response wasn't started. The crystal may be a semiconductor, or a semimetal whose small pockets that mesh misses.", "The run wasn't on the structure given, but on the one to which it relaxes again in PBEsol without dispersion forces or spin–orbit coupling.", "The remaining notes are on the crystal's structure and ground state.", "The ground state's bands, in r²SCAN+rVV10, touch or overlap only slightly, and that functional can close a real gap.", "Spin–orbit coupling takes the ground state's density of states at the Fermi level from 0.04 to 0.09 per eV per atom."]}, "run_times": {"this_property": ["PBEsol single point (17 atoms, 49 k-points): 14 s on 4 vCPUs (AMD EPYC).", "PBEsol relaxation (17 atoms, 49 k-points, 7 steps): 18 s on 4 vCPUs (AMD EPYC).", "PBEsol relaxation, 2 runs (17 atoms): 12 s (100 k-points, 5 steps) and 21 s (256 k-points, 4 steps) on 16 vCPUs (AMD EPYC).", "Together these used 11 vCPU-minutes."]}}